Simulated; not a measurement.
{"formula": "Ba3SrP2N6", "space_group": "P-3m1", "property": "band gap", "method": {"name": "HSE06, without phonons or spin–orbit coupling, but for the values that name the coupling", "program": "dft", "known_error": "In our tests on 150 semiconductors to which it gave 1 to 4 eV, HSE06 missed the measured gap by 0.3 eV on average, and was up to about 1 eV too narrow in ionic ones."}, "values": {"band_gap_eV": 1.66, "gap_type": "direct", "valence_top_at": "Γ", "conduction_bottom_at": "Γ", "least_direct_gap_eV": 1.66, "band_gap_with_spin_orbit_eV": 1.67}, "structure": {"cell": {"a": 6.107, "c": 7.198}, "sites": [["Ba", "1a", 0, 0, 0], ["Ba", "2d", "1/3", "2/3", 0.2928], ["Sr", "1b", 0, 0, 0.5], ["P", "2d", "1/3", "2/3", 0.7387], ["N", "6i", 0.1842, 0.8158, 0.7308]], "relaxed_in": "r²SCAN", "starting_structure": "a calculated one from the Alexandria database"}, "ground_state": {"method": "r²SCAN", "program": "dft", "energy_above_hull_meV_per_atom": 65, "band_gap_eV": 0.97, "magnetic_order": "none"}, "notes_on_the_results": {"notes": ["The gap with spin–orbit coupling is HSE06's, plus the 0.01 eV that the coupling adds to the gap in r²SCAN on this structure."]}, "run_times": {"this_property": ["HSE06 single point (12 atoms, 100 k-points): 15 s on 16 vCPUs (AMD EPYC).", "r²SCAN+SOC single point with band energies (12 atoms, 100 k-points, with a search for the band edges over many further k-points): 15 s on 16 vCPUs (AMD EPYC).", "Together these used 8.0 vCPU-minutes.", "Of these, the runs added for a study of the band edges with spin–orbit coupling (methods run: r²SCAN+SOC) used 4.0 vCPU-minutes.", "A calculation may also rest on runs that weren't added for it."]}}